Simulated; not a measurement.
{"formula": "Mg2Pd5Al", "space_group": "Pbam", "property": "optical response and colour of a metal", "method": {"name": "r²SCAN", "program": "dft", "known_error": "In our tests on 21 metals, its reflectance near 633 nm missed the measured one by 4 percentage points in the median, but by 19 to 28 in copper, TiN and AuAl₂, and in an earlier test by 38 in VN."}, "notes": ["The spectrum is that of independent particles, without local fields or spin–orbit coupling. The free electrons' damping isn't calculated, but taken as 0.1 eV. The transitions between bands are smeared by 0.1 eV, and their lifetimes, which would smooth peaks and dips, are left out.", "A reflectance is a flat surface's at normal incidence, and the colour is that of its mirror reflection in daylight. They and ε are means over polarisations. The film is free-standing and has that mean ε, and the sunlight is AM1.5G. The sphere is far smaller than the wavelength, and a value for a range is a mean over photon energy.", "The lowest plasmon is taken as the first energy at which ε₁ rises through zero with an ε₂ under 2, or under 5 if that zero is sharp."], "values": {"unscreened_plasma_energy_of_free_electrons_eV": 4.52, "least_unscreened_plasma_energy_over_polarisations_eV": 4.28, "polarisation_of_plasmon_and_onset": "none, as they are those of the mean ε", "lowest_plasmon_eV": null, "interband_onset_eV": null, "reflectance_percent": {"450 nm": 58, "550 nm": 63, "633 nm": 68, "650 nm": 69}, "permittivity_at_633_nm": {"ε1": -13, "ε2": 18}, "interband_ε2": {"0.5 eV": 35, "0.75 eV": 31, "1 eV": 43, "1.25 eV": 45, "1.5 eV": 38, "2 eV": 17, "3 eV": 9.2, "5 eV": 5.4}, "plasmonic_quality_−ε1/ε2_at_633_nm": 0.71, "colour_CIELAB": {"L*": 84, "a*": 2, "b*": 5, "C*": 5}, "sunlight_absorbed_by_an_opaque_piece_percent": 35, "daylight_through_a_10_nm_film_percent": 27, "width_of_hyperbolic_range_eV": 0.0, "absorption_of_a_small_sphere_in_water_um2_per_um3": {"400 to 700 nm": 20, "700 to 1350 nm": 3.5}, "mean_interband_ε2_from_800_to_2500_nm": 39}, "structure": {"cell": {"a": 5.441, "b": 10.603, "c": 4.13}, "sites": [["Mg", "4g", 0.1677, 0.1401, 0], ["Pd", "2b", 0, 0, 0.5], ["Pd", "4g", 0.1795, 0.3942, 0], ["Pd", "4h", 0.0857, 0.7377, 0.5], ["Al", "2d", 0, 0.5, 0.5]], "relaxed_in": "r²SCAN", "starting_structure": "a calculated one from the Alexandria database"}, "ground_state": {"method": "r²SCAN", "program": "dft", "energy_above_hull_meV_per_atom": 0, "magnetic_order": "none"}, "notes_on_the_results": {"notes": ["The free electrons' plasma energy is 4.52 eV (4.3 along a, 4.6 along b and 4.7 along c). The mean ε₁ first rises through zero at 0.80 eV, but with an ε₂ of 37 that is too damped to count as a plasmon. The mean ε has no plasmon up to 24 eV.", "Up to 8 eV, the mean ε₂ of the transitions between bands has a local peak of 46 at 1.2 eV. It is already over 1 at 0.3 eV, the lowest energy that is looked at, so no onset is given.", "At 633 nm, depending on the polarisation, it reflects 69% along a, 72% along b and 64% along c, a contrast of 8 points.", "The absorption of a small sphere of it in water has no strong, clear peak between 0.5 and 5 eV, but rises to 78 μm² per μm³ by 5 eV. The sphere's plasmon needs ε₁ near −3.5 and a small ε₂.", "From 6.99 eV to 7.41 eV, ε₁ is negative for one polarisation and positive for another, and that is the widest of several such stretches. But to count as hyperbolic it has to be larger in size than ε₂ in both, and no such range is 0.05 eV wide. Within that stretch it comes nearest at 7.11 eV, where ε is −0.18 + 3.0i along a, −0.21 + 2.7i along b and 0.23 + 2.8i along c."]}, "run_times": {"this_property": ["r²SCAN single point with independent-particle optics (16 atoms, 252 k-points, 126-point k-mesh for the optics, 238 bands, k·p interpolation between the k-points): 3.9 min on 4 vCPUs (AMD EPYC)."]}}